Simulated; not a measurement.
{"formula": "ScHf5Ru4", "space_group": "P4/mmm", "property": "Mössbauer parameters", "of": {"nucleus": "99Ru"}, "method": {"name": "r²SCAN", "program": "dft", "known_error": "In our tests its isomer shifts missed 11 measured ones by 0.06 mm/s on average, of a range of 1.9."}, "notes": ["The parameters are for atoms at rest. Velocities are for the γ ray of 89.4 keV. The coupling is eQVzz, for the excited level's tabulated quadrupole moment Q of +231 mb (Stone, IAEA, INDC(NDS)-0833, 2021). A site's number counts its element's sites in the structure's order.", "The hyperfine field rests on the calculated magnetic order, leaves out its orbital and dipolar parts, which can be as large, and isn't given as a value. In our tests on two oxides, with parallel spins, it was 0.9 and 2.9 times the measured one.", "The isomer shift is against Ru metal, from the density at the nucleus by a straight line that is fitted to the measured shifts of 11 sites. Four of those are complex ions, which we calculated in salts of our own choice. We haven't compared this nucleus's calculated couplings with measured ones.", "Spin–orbit coupling is left out, which can move the gradients at and beside Hf. In our tests it moved some heavy elements' by next to nothing, and Bi's in Bi₂Se₃ by over half.", "The gradients are those of the magnetic state, whose order, uneven filling of the orbitals or slight distortion can give a site a gradient or an asymmetry that the structure's symmetry forbids.", "The remaining notes are on the crystal's structure and ground state.", "r²SCAN can give a metal moments that are too large, or that the real one lacks, and can choose the wrong order."], "values": {"sites": {"Ru1": {"isomer_shift_mm_per_s": -0.07, "quadrupole_coupling_mm_per_s": -0.05, "Vzz_1e21_V_per_m2": -0.67, "asymmetry": 0, "Vzz_axis": "along c", "contact_hyperfine_field_T": null}, "Ru2": {"isomer_shift_mm_per_s": -0.1, "quadrupole_coupling_mm_per_s": -0.02, "Vzz_1e21_V_per_m2": -0.2, "asymmetry": 0, "Vzz_axis": "along c", "contact_hyperfine_field_T": null}}, "mean_isomer_shift_mm_per_s": -0.08}, "structure": {"cell": {"a": 3.236, "c": 17.29}, "sites": [["Sc", "1a", 0, 0, 0], ["Hf", "1d", 0.5, 0.5, 0.5], ["Hf", "2h", 0.5, 0.5, 0.1275], ["Hf", "2h", 0.5, 0.5, 0.3135], ["Ru", "2g", 0, 0, 0.2192], ["Ru", "2g", 0, 0, 0.4065]], "relaxed_in": "r²SCAN", "starting_structure": "a calculated one from the Alexandria database"}, "ground_state": {"method": "r²SCAN", "program": "dft", "energy_above_hull_meV_per_atom": 54, "magnetic_order": "antiferromagnetic"}, "notes_on_the_results": {"notes": ["At Ru1 the calculation gives a contact hyperfine field of size 0.1 T.", "At Ru2 the calculation gives a contact hyperfine field of size 0.1 T.", "By Löwdin's projections, Ru1's d orbitals hold 7.42 electrons, and dxy + dx²−y² − (dxz + dyz)/2 − dz² is −0.01, with z along the axis of Vzz; Ru2's d orbitals hold 7.42 electrons, and dxy + dx²−y² − (dxz + dyz)/2 − dz² is −0.01, with z along the axis of Vzz. These counts move charge from anions to cations, so they compare only between sites with like neighbours, and to about 0.03 electron. A positive imbalance makes Vzz more positive, but uneven p orbitals, which aren't counted, often outweigh it."]}, "run_times": {"this_property": ["r²SCAN single point with electric field gradients, 2 runs (10 atoms, spin-polarised): 4.9 min (1,024 k-points) and 7.0 min (2,166 k-points) on 16 vCPUs (Intel Xeon).", "r²SCAN single point (10 atoms, 484 k-points, spin-polarised): 2.8 min on 16 vCPUs (Intel Xeon).", "Together these used 3.9 vCPU-hours."]}}